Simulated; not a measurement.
{"formula": "Sr2PdAu3Bi4", "space_group": "P-4m2", "property": "optical response and colour of a metal", "method": {"name": "r²SCAN+rVV10", "program": "dft", "known_error": "In our tests on 21 metals, its reflectance near 633 nm missed the measured one by 4 percentage points in the median, but by 19 to 28 in copper, TiN and AuAl₂, and in an earlier test by 38 in VN."}, "notes": ["The spectrum is that of independent particles, without local fields or spin–orbit coupling. The free electrons' damping isn't calculated, but taken as 0.1 eV. The transitions between bands are smeared by 0.1 eV, and their lifetimes, which would smooth peaks and dips, are left out.", "A reflectance is a flat surface's at normal incidence, and the colour is that of its mirror reflection in daylight. They and ε are means over polarisations. The film is free-standing and has that mean ε, and the sunlight is AM1.5G. The sphere is far smaller than the wavelength, and a value for a range is a mean over photon energy.", "r²SCAN+rVV10 puts the filled d bands of Au too high, so any transitions from them begin too low, in a true metal by some tenths of an eV.", "The lowest plasmon is taken as the first energy at which ε₁ rises through zero with an ε₂ under 2, or under 5 if that zero is sharp. The strongest peak of energy loss can lie far higher. Over 8 eV ε₁ often grazes zero, so the plasmon can be many eV wide, and another zero could have counted. Its energy hasn't been tested against measurement."], "structure": {"cell": {"a": 4.807, "c": 11.72}, "sites": [["Sr", "2g", 0, 0.5, 0.23], ["Pd", "1a", 0, 0, 0], ["Au", "1b", 0.5, 0.5, 0], ["Au", "2g", 0, 0.5, 0.644], ["Bi", "1c", 0.5, 0.5, 0.5], ["Bi", "1d", 0, 0, 0.5], ["Bi", "2g", 0, 0.5, 0.8766]], "relaxed_in": "r²SCAN+rVV10", "starting_structure": "a calculated one from the Alexandria database"}, "values": {"unscreened_plasma_energy_of_free_electrons_eV": 3.49, "least_unscreened_plasma_energy_over_polarisations_eV": 2.35, "polarisation_of_plasmon_and_onset": "across c", "lowest_plasmon_eV": 11.32, "interband_onset_eV": null, "reflectance_percent": {"450 nm": 48, "550 nm": 49, "633 nm": 50, "650 nm": 51}, "permittivity_at_633_nm": {"ε1": 0.99, "ε2": 18}, "interband_ε2": {"0.5 eV": 36, "0.75 eV": 43, "1 eV": 32, "1.25 eV": 24, "1.5 eV": 15, "2 eV": 17, "3 eV": 12, "5 eV": 6.5}, "colour_CIELAB": {"L*": 75, "a*": 1, "b*": 1, "C*": 2}, "sunlight_absorbed_by_an_opaque_piece_percent": 45, "daylight_through_a_10_nm_film_percent": 28, "width_of_hyperbolic_range_eV": 0.0, "absorption_of_a_small_sphere_in_water_um2_per_um3": {"400 to 700 nm": 17, "700 to 1350 nm": 6.6}, "mean_interband_ε2_from_800_to_2500_nm": 30}, "ground_state": {"method": "r²SCAN+rVV10", "program": "dft", "energy_above_hull_meV_per_atom": 80, "magnetic_order": "none"}, "notes_on_the_results": {"notes": ["The free electrons' plasma energy is 3.49 eV (3.9 across c and 2.4 along c). The plasmon is given for light polarised across c, where the crystal conducts best. That polarisation's ε₁ first rises through zero at 1.71 eV, but with an ε₂ of 14 that is too damped to count as a plasmon. The lowest zero that is sharp, or has little loss, is the plasmon at 11.32 eV.", "For light polarised across c, the ε₂ of the transitions between bands is already over 1 at 0.3 eV, the lowest energy that is looked at, so no onset is given. A clear window, in which it stays under 1 just above the plasmon, is looked for only where the plasmon lies under 5 eV.", "At 633 nm, depending on the polarisation, it reflects 48% across c and 55% along c, a contrast of 6 points by the unrounded values.", "The absorption of a small sphere of it in water has no strong, clear peak between 0.5 and 5 eV, but rises to 78 μm² per μm³ by 5 eV. The sphere's plasmon needs ε₁ near −3.5 and a small ε₂.", "From 0.47 eV to 1.70 eV, ε₁ is negative for one polarisation and positive for another, and that is the widest of several such stretches. But to count as hyperbolic it has to be larger in size than ε₂ in both, and no such range is 0.05 eV wide. Within that stretch it comes nearest at 1.45 eV, where ε is −7.9 + 16i across c and 9.2 + 18i along c."]}, "run_times": {"this_property": ["r²SCAN+rVV10 single point with independent-particle optics (10 atoms, 256 k-points, 128-point k-mesh for the optics, 169 bands, k·p interpolation between the k-points): 4.8 min on 4 vCPUs (Intel Xeon)."]}}